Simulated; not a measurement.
{"formula": "Sc2Mn4Ga3C3", "space_group": "C2/c", "property": "orbital make-up of the electronic states", "method": {"name": "r²SCAN, with Löwdin's projections of the states", "program": "our DFT code", "known_error": "In our tests on 61 crystals, our DFT code and VASP agreed within 0.05 eV on a centre and 1 point on a share nine times in ten, but another choice of orbitals often changes a share by 10 to 60% of itself, and typically moves a centre by 0.1 eV, or by 0.3 for an early metal's d and 0.7 for a metal's p."}, "notes": ["Our DFT code projects the states on free atoms' orbitals, made orthogonal by Löwdin's method, and our own script averages over energy, so counts and shares are approximate.", "A shell's centre is the mean energy of the middle 80% of its filled states, over all its element's atoms, and its marks are the means around their 10% and 90% points. Its count includes its share of the bonds, so a formally empty shell has one too.", "Energies are from the Fermi level, and states are counted down to −12 eV, or −17 for Sc 3d, Ga 4s, Ga 4p and C 2p. A shell may have gaps between its marks, so its centre is a mean and needn't be a level. Weight in a distant band can pull a mark far out, and the centre too.", "Densities of states are of both spins, and are converged to about 5%, except beside narrow peaks and in dips. Those at the Fermi level are averaged over about 0.1 eV, so beside a steep edge they take in its tail.", "The rest of the states lies in shells that aren't named, such as most elements' outer s, or in no orbital, as between the atoms. Most metals' empty p shells aren't projected on, so their neighbours' counts and shares take in part of that weight.", "The d shell of Sc is wide enough to take in part of the neighbours' states, so its weight in the filled states and at the Fermi level can be too high.", "The remaining notes are on the crystal's structure and ground state.", "r²SCAN can give a metal moments that are too large, or that the real one lacks, and can choose the wrong order."], "caution": "The crystal's structure or ground state is in some doubt; see the notes after the results.", "structure": {"cell": {"a": 9.025, "b": 5.211, "c": 13.058, "beta": 103.42}, "sites": [["Sc", "8f", 0.0432, 0.0813, 0.8874], ["Mn", "8f", 0.1088, 0.4088, 0.0762], ["Mn", "8f", 0.2286, 0.4206, 0.4238], ["Ga", "4e", 0, 0.4437, 0.25], ["Ga", "8f", 0.236, 0.1516, 0.2503], ["C", "4c", 0.25, 0.25, 0], ["C", "8f", 0.0875, 0.2623, 0.4998]], "relaxed_in": "r²SCAN", "starting_structure": "a calculated one from the Open Quantum Materials Database"}, "values": {"filled_shells": {"Sc 3d": {"electrons_per_atom": 1.9, "centre_eV": -2.79, "lower_mark_eV": null, "upper_mark_eV": -0.5}, "Mn 3d": {"electrons_per_atom": 5.7, "centre_eV": -2.9, "lower_mark_eV": -5.5, "upper_mark_eV": -0.8}, "Ga 4s": {"electrons_per_atom": 1.1, "centre_eV": -7.32, "lower_mark_eV": -10.2, "upper_mark_eV": -3.2}, "Ga 4p": {"electrons_per_atom": 2.5, "centre_eV": -3.76, "lower_mark_eV": null, "upper_mark_eV": -1.0}, "C 2p": {"electrons_per_atom": 3.4, "centre_eV": -4.35, "lower_mark_eV": -6.0, "upper_mark_eV": -1.6}}, "states_at_the_fermi_level_per_eV_per_atom": 0.33, "mean_states_per_eV_per_atom_in_ranges_from_the_fermi_level": {"−1.5 to 0 eV": 0.46, "−0.3 to 0 eV": 0.36, "0 to 0.3 eV": 0.42, "0 to 1.5 eV": 0.53}, "shares_at_the_fermi_level_percent": {"Mn 3d": 56, "Sc 3d": 20, "Ga 4p": 11, "C 2p": 7, "Ga 4s": 1, "the rest": 5}, "states_at_the_fermi_level_per_eV_per_atom_of_its_element": {"Sc 3d": 0.39, "Mn 3d": 0.55, "Ga 4s": 0.014, "Ga 4p": 0.14, "C 2p": 0.096}}, "ground_state": {"method": "r²SCAN", "program": "our DFT code", "energy_above_hull_meV_per_atom": 0, "magnetic_order": "ferrimagnetic"}, "notes_on_the_results": {"notes": ["Part of Sc 3d lies far down, among the s bands, which pull its lower mark down to −8.3 eV, so that isn't given as a value.", "Part of Ga 4p lies far down, among the s bands, which pull its lower mark down to −8.6 eV, so that isn't given as a value.", "Within 1.5 eV of the Fermi level the density of states, per eV and atom and averaged over about 0.1 eV, is highest (0.68) at +1.20 eV. Within 1.5 eV of the Fermi level it is lowest (0.33) at the Fermi level.", "The remaining notes are on the crystal's structure and ground state.", "In its magnetic order, a distortion shifts atoms by up to 0.06 Å, which is averaged out in the structure that is given."]}, "run_times": {"this_property": ["Our DFT code, r²SCAN single point with density of states (24 atoms, 8×8×8 k-mesh, 15×15×15 k-mesh for the density of states, spin-polarised): 21 min on 16 vCPUs (AMD EPYC)."]}}